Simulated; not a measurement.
{"formula": "KAlBr6", "space_group": "P1", "property": "refractive index and optical absorption", "method": {"name": "r²SCAN+rVV10 by independent particles, moved to HSE06's gap, without excitons, local fields, phonons or spin–orbit coupling", "program": "dft", "known_error": "In our tests on 54 crystals with direct gaps over 1.2 eV, it missed the refractive index measured below the gap by 3% on average, while Abbe numbers were about a quarter too high, and absorption near the edge was often only half the measured."}, "notes": ["Local fields, which are strong in a molecule or a molecular ion, would lower the index most along its bonds, and can halve the birefringence.", "The onsets share the error of HSE06's gap. In our tests on 150 semiconductors to which it gave 1 to 4 eV, HSE06 missed the measured gap by 0.3 eV on average, and was up to about 1 eV too narrow in ionic ones.", "Coordinates of k are in the reciprocal axes of the conventional cell.", "The remaining notes are on the crystal's structure and ground state.", "The gap of a halide in r²SCAN+rVV10 is typically 25 to 35% too narrow, by our tests."], "caution": "Some of these results are doubtful; see the notes after them.", "values": {"refractive_index_at_long_wavelengths": 1.84, "electronic_permittivity": 3.45, "refractive_index_at_589_nm": 1.92, "refractive_index_at_589_nm_by_polarisation": {"at 27° from c": 1.7, "at 31° from b": 1.73, "at 43° from a": 2.33}, "birefringence_at_long_wavelengths": 0.489, "birefringence_at_589_nm": 0.634, "abbe_number": 13, "onset_of_direct_absorption_at_1_per_μm_eV": 3.43, "onset_above_band_gap_eV": 0.09, "onset_of_direct_absorption_at_10_per_μm_eV": 3.56, "direct_absorption_at_589_nm_per_μm": 0, "efficiency_of_an_ideal_solar_cell_0.5_μm_thick_by_direct_absorption_percent": 1.5}, "structure": {"cell": {"a": 5.712, "b": 6.864, "c": 7.698, "alpha": 82.97, "beta": 105.21, "gamma": 112.84}, "sites": [["K", "1a", 0, 0, 0], ["Al", "1a", 0.1418, 0.9345, 0.5339], ["Br", "1a", 0.2703, 0.7763, 0.3514], ["Br", "1a", 0.2184, 0.5408, 0.9131], ["Br", "1a", 0.4754, 0.1104, 0.7721], ["Br", "1a", 0.5795, 0.4945, 0.1288], ["Br", "1a", 0.9658, 1.1703, 0.3745], ["Br", "1a", 0.8246, 0.6666, 0.6621]], "relaxed_in": "r²SCAN+rVV10", "starting_structure": "a calculated one from the Open Quantum Materials Database"}, "ground_state": {"method": "r²SCAN+rVV10", "program": "dft", "energy_above_hull_meV_per_atom": 31, "magnetic_order": "none"}, "notes_on_the_results": {"notes": ["Every transition is moved up by 0.90 eV, which makes the least direct gap 3.42 eV, as in HSE06. The band gap in HSE06 is 3.34 eV, and without phonons nothing is absorbed between the two.", "The transition across r²SCAN+rVV10's least direct gap, at a point near k = (−0.34, 0.38, 0.13), is weak: its Kane energy 2|p|²/m is 0.06 eV, as a mean over polarisations. The first transition at that point whose mean Kane energy is 1 eV or more lies 0.46 eV higher.", "Some polarisation reaches 1 per μm at 3.42 eV, and at 3.62 eV all of them do, a spread of 0.20 eV. The first polarisation lies at 38° from a and the last at 25° from c, 83° apart.", "Up to 10 eV, the mean ε₂, smoothed by 0.1 eV, has 5 peaks, of which the lowest in energy and the most prominent are 4.7 at 3.9 eV, 1.5 at 5.1 eV, 4.2 at 7.8 eV and 4.6 at 9.8 eV.", "The mean indices, the absorption, its onsets and the efficiency are from n and k averaged over the three principal polarisations, whose permittivities are the eigenvalues of the complex tensor. The electronic permittivity is the mean of those eigenvalues in the static limit, and so needn't be the mean index squared.", "Spin–orbit coupling, which is left out, narrows the band gap by 0.09 eV, and may move the onsets by as much.", "The remaining notes are on the crystal's structure and ground state.", "The crystal's relaxation moved far from the starting structure."]}, "run_times": {"this_property": ["HSE06 single point with band energies (8 atoms, 48 k-points, bands at 7 k-points): 10 s on 16 vCPUs (AMD EPYC).", "r²SCAN+rVV10 single point with independent-particle optics (8 atoms, 60 k-points, 74 bands, k·p interpolation between the k-points): 65 s on 4 vCPUs (Intel Xeon).", "r²SCAN+rVV10 single point with independent-particle optics (8 atoms, 60 k-points, 1 k-point for the optics, 20 empty bands): 53 s on 4 vCPUs (Intel Xeon).", "Together these used 11 vCPU-minutes."]}}